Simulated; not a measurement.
{"material": "amorphous SiO₂/largely crystalline HfO₂ with an oxide layer of 75% Ce and 25% Sr", "family": "dipole layers between amorphous silica and largely crystalline hafnia", "design": {"dopant": "Sr", "codopant": "Ce", "share": 75}, "added_cations_1e14_per_cm2": {"Ce": 5.44, "Sr": 1.81}, "method": "Learned potentials made this structure. NEP89 quenched the two films, and PET-MAD relaxed them, and then, with every mass set to 25 u, melted the middle of the stack at 5000 K, held it at 3200 K for 4.5 ps, cooled it to 1400 K in 9 ps and then to 100 K, and relaxed it. r²SCAN at 500 eV (PAW, Γ point, dipole correction) then relaxed it for up to 12 steps, towards 0.12 eV/Å. Atoms tagged 0 stayed where the potentials put them, and those tagged 2 moved as one body. The undoped stacks' and crystalline oxides' values were calculated beforehand in the DFT code, with the same PAW files. A threshold shift is the vacuum step of a blank, which is the same stack with a layer of HfO₂, less this stack's.", "check_against_measurements": "This method missed its check: for six elements, differences between mean shifts were 0.32 V off, where 0.25 was allowed and predicting no change gives 0.44. That supports a large change's direction, and not its size. The other quantities are unchecked. No measured shift was compared for Ce. Measured with Sr alone, in other stacks: the most negative of five caps of unknown dose (Kirsch et al., Applied Physics Letters, 2008), whose shifts were 0.25 to 0.6 V in size (Sivasubramani et al., VLSI Symposium 2007).", "limits": "There is no silicon channel, gate metal or fixed charge, and the layer was put at the interface by hand. The potentials have no explicit long-range electrostatics. PET-MAD's energies favour large dipoles more than r²SCAN's do, so it probably exaggerates differences between layers. The slab's free faces can set its gap. The melt's height is fixed by an assumed volume for each oxide, which the added thickness mostly repeats.", "note": "This is one small glass. Its step scatters from glass to glass by 0.6 to 1.2 V, depending on the layer, so only the mean of many is a prediction. A state's shares are as the DFT code divides it among the atoms, and another division would give other shares.", "zero_of_the_shifts": "The blank only adds HfO₂ to HfO₂, which should shift nothing, yet its vacuum step lies 0.26 ± 0.05 V from that of the stack with no layer, for an unknown cause. So the zero of these shifts is unsure by about that much, and those from the blank were mostly more negative than the measured ones.", "threshold_shift_of_all_cells_V": {"mean": -0.599, "standard_error": 0.063, "cells": 122, "mean_from_the_stack_with_no_layer": -0.347}, "r2SCAN": {"vacuum_step_hafnia_less_silica_eV": -1.037, "slab_gap_eV": 0.781, "highest_filled_state_shares": {"O": 0.93, "Si": 0.0, "Hf": 0.07, "Ce": 0.01, "Sr": 0.0}, "lowest_empty_state_shares": {"O": 0.05, "Si": 0.0, "Hf": 0.0, "Ce": 0.94, "Sr": 0.0}, "threshold_shift_V": -0.638, "largest_force_left_eV_per_angstrom": 0.079, "dopants": {"Ce": {"effective_coordination_number": 5.26, "oxygen_bond_angstrom": 2.256, "share_of_its_oxygens_on_Si": 0.48, "share_of_its_oxygens_on_Hf": 0.68}, "Sr": {"effective_coordination_number": 6.09, "oxygen_bond_angstrom": 2.601, "share_of_its_oxygens_on_Si": 0.77, "share_of_its_oxygens_on_Hf": 0.31}}, "Si_O_Si_bridges": 37, "oxygens_on_one_Si": 22, "O_O_bonds": 0}, "structure_from_the_learned_potentials": {"cell_angstrom": [10.5, 10.5, 30.0], "elements": "O O O Si O O O Si Si Si O O O O Si O O O O O O O O O O Si Si O O O Si Si O Si O O Si O O O Si Si Si O Si O O Si O O O O O O O O Si O Si O O Si Si O Si O Si Si O Si O O O Hf O O Hf O O Hf O O O Hf O O Hf Hf Hf O O Hf Hf O O O Hf Hf O O O O O O O Hf O Hf Hf Hf O O O O O O O Hf O O Hf O O Hf O Hf O O O Hf Hf O Hf O O O O O O O O Hf Hf O Ce O Ce O O O O O O O Ce Sr O O O Ce Ce O O O Ce Sr", "tags": "1001110110101101100000101001101011100010000010100111001000101100001101112212211111121222211122112122221221111212122211112211211111112121122221211111111111111111111111", "positions_angstrom": [[7.548, 7.798, 11.875], [8.244, 7.063, 5.494], [1.873, 1.411, 7.313], [5.572, 1.34, 17.228], [9.889, 6.719, 13.404], [2.688, 6.136, 10.383], [1.326, 9.439, 7.582], [7.23, 6.358, 11.291], [9.777, 2.632, 9.936], [7.905, 9.722, 8.789], [8.288, 6.629, 17.758], [9.821, 8.393, 6.772], [4.075, 4.596, 18.439], [1.455, 9.505, 14.71], [4.308, 3.884, 6.702], [1.25, 8.284, 12.033], [6.131, 2.498, 9.8], [9.495, 9.501, 9.119], [7.973, 9.884, 5.578], [5.726, 4.216, 5.979], [7.394, 2.097, 5.846], [3.8, 10.243, 7.807], [5.513, 10.477, 14.085], [7.485, 3.846, 7.895], [7.575, 5.958, 9.744], [7.238, 3.66, 6.282], [0.405, 1.994, 7.062], [0.511, 2.468, 10.915], [7.107, 2.18, 14.455], [1.698, 5.361, 8.049], [4.065, 5.634, 11.23], [2.68, 9.256, 8.43], [4.25, 4.058, 10.856], [2.234, 9.538, 11.652], [8.543, 1.769, 10.54], [7.784, 0.582, 7.908], [1.443, 4.853, 6.518], [3.001, 4.612, 6.008], [5.336, 0.613, 18.714], [8.394, 4.509, 5.504], [8.338, 4.94, 8.753], [3.43, 1.327, 7.703], [1.965, 6.646, 8.988], [0.536, 7.417, 9.045], [6.994, 1.328, 10.555], [4.382, 4.26, 8.306], [9.344, 4.176, 9.755], [0.031, 8.687, 8.175], [7.431, 8.528, 7.751], [2.423, 9.631, 10.014], [10.07, 7.722, 16.163], [4.565, 2.32, 13.628], [0.649, 3.451, 6.425], [0.347, 5.81, 5.715], [6.994, 10.24, 10.04], [4.195, 2.248, 6.615], [9.213, 5.822, 6.03], [9.158, 5.789, 7.657], [4.986, 7.806, 16.374], [9.852, 1.128, 6.182], [8.915, 4.807, 14.983], [9.142, 5.239, 13.426], [8.248, 0.815, 6.354], [3.086, 7.684, 8.369], [8.273, 8.459, 6.335], [10.147, 2.132, 8.458], [3.317, 3.147, 14.24], [4.678, 3.197, 9.551], [3.798, 1.894, 9.175], [5.994, 1.448, 13.589], [4.654, 6.422, 15.596], [5.55, 6.303, 11.183], [9.088, 1.043, 22.23], [5.165, 9.88, 22.931], [3.331, 9.149, 19.651], [3.891, 2.737, 24.129], [5.364, 6.2, 22.619], [4.105, 1.272, 16.49], [9.471, 7.736, 21.775], [5.903, 3.758, 19.259], [2.025, 6.969, 17.897], [10.4, 4.332, 12.872], [1.664, 4.272, 17.424], [2.784, 7.762, 23.875], [6.888, 0.594, 16.697], [0.996, 4.413, 22.436], [5.258, 2.667, 22.588], [7.718, 1.0, 23.767], [0.327, 6.409, 22.418], [9.023, 10.154, 15.539], [7.391, 2.371, 19.873], [3.835, 0.64, 20.037], [2.544, 4.416, 23.738], [3.345, 9.717, 24.324], [8.889, 3.801, 21.983], [7.013, 7.079, 21.489], [10.426, 2.611, 22.695], [0.299, 0.818, 18.876], [5.964, 8.148, 23.42], [6.813, 5.988, 24.116], [3.75, 4.32, 22.093], [6.279, 4.386, 22.212], [3.546, 3.901, 15.638], [8.678, 9.521, 23.729], [1.09, 8.358, 22.966], [8.415, 6.991, 19.912], [9.836, 5.562, 20.279], [0.824, 2.386, 12.843], [8.997, 3.735, 19.875], [7.939, 7.622, 23.29], [4.74, 7.378, 17.923], [9.087, 2.67, 24.248], [2.471, 1.582, 18.873], [1.413, 2.746, 24.301], [1.515, 6.171, 24.18], [1.068, 0.754, 22.76], [8.452, 9.66, 20.956], [5.054, 7.994, 19.81], [6.437, 1.271, 12.052], [6.422, 8.339, 15.915], [10.176, 9.85, 22.167], [3.818, 7.79, 22.217], [1.674, 0.44, 12.352], [2.32, 2.441, 16.96], [6.102, 0.057, 24.506], [3.218, 5.604, 16.787], [3.709, 8.787, 15.939], [9.245, 3.772, 17.827], [0.804, 10.014, 20.419], [1.361, 8.27, 19.429], [7.277, 0.23, 19.976], [8.876, 0.333, 18.54], [7.85, 4.314, 23.614], [0.515, 1.664, 17.012], [6.381, 0.939, 22.202], [1.728, 6.652, 20.746], [5.958, 2.898, 17.498], [6.612, 2.752, 24.097], [9.243, 6.046, 23.626], [3.768, 0.941, 22.253], [3.969, 6.028, 24.138], [1.476, 8.314, 16.278], [2.644, 1.136, 23.899], [4.707, 2.591, 20.464], [2.794, 4.897, 20.164], [7.847, 5.258, 12.391], [3.33, 10.461, 14.417], [9.886, 1.641, 13.923], [1.833, 6.393, 15.315], [7.345, 5.066, 19.601], [0.027, 2.378, 20.254], [6.933, 8.618, 19.058], [2.396, 3.814, 13.104], [5.449, 9.767, 20.845], [8.262, 8.873, 17.096], [9.822, 9.292, 13.306], [4.713, 6.115, 20.483], [3.625, 9.3, 12.477], [1.21, 9.605, 17.816], [8.741, 1.735, 15.779], [9.872, 5.551, 16.888], [9.928, 8.043, 19.064], [2.193, 2.003, 14.759], [3.633, 6.104, 12.718], [1.497, 6.204, 13.06], [5.58, 8.018, 13.282]]}, "structure_after_r2SCAN": {"cell_angstrom": [10.5, 10.5, 30.0], "elements": "O O O Si O O O Si Si Si O O O O Si O O O O O O O O O O Si Si O O O Si Si O Si O O Si O O O Si Si Si O Si O O Si O O O O O O O O Si O Si O O Si Si O Si O Si Si O Si O O O Hf O O Hf O O Hf O O O Hf O O Hf Hf Hf O O Hf Hf O O O Hf Hf O O O O O O O Hf O Hf Hf Hf O O O O O O O Hf O O Hf O O Hf O Hf O O O Hf Hf O Hf O O O O O O O O Hf Hf O Ce O Ce O O O O O O O Ce Sr O O O Ce Ce O O O Ce Sr", "tags": "1001110110101101100000101001101011100010000010100111001000101100001101112212211111121222211122112122221221111212122211112211211111112121122221211111111111111111111111", "positions_angstrom": [[7.431, 7.754, 11.849], [8.244, 7.063, 5.494], [1.873, 1.411, 7.313], [5.086, 1.004, 17.044], [9.683, 6.517, 13.259], [2.627, 6.086, 10.371], [1.326, 9.439, 7.582], [7.087, 6.329, 11.227], [9.74, 2.616, 9.924], [7.905, 9.722, 8.789], [7.736, 6.306, 17.558], [9.821, 8.393, 6.772], [3.47, 4.165, 18.267], [1.055, 9.209, 14.545], [4.308, 3.884, 6.702], [0.962, 8.107, 11.82], [6.131, 2.507, 9.755], [9.495, 9.501, 9.119], [7.973, 9.884, 5.578], [5.726, 4.216, 5.979], [7.394, 2.097, 5.846], [3.8, 10.243, 7.807], [5.171, 10.321, 13.903], [7.485, 3.846, 7.895], [7.508, 5.952, 9.699], [7.238, 3.66, 6.282], [0.405, 1.994, 7.062], [0.484, 2.386, 10.871], [6.688, 2.038, 14.428], [1.698, 5.361, 8.049], [3.972, 5.57, 11.225], [2.68, 9.256, 8.43], [4.221, 4.009, 10.858], [1.965, 9.37, 11.573], [8.49, 1.777, 10.554], [7.784, 0.582, 7.908], [1.443, 4.853, 6.518], [3.001, 4.612, 6.008], [4.796, 0.264, 18.508], [8.394, 4.509, 5.504], [8.338, 4.94, 8.753], [3.43, 1.327, 7.703], [1.965, 6.646, 8.988], [0.536, 7.417, 9.045], [6.94, 1.323, 10.537], [4.382, 4.26, 8.306], [9.333, 4.178, 9.768], [0.031, 8.687, 8.175], [7.431, 8.528, 7.751], [2.344, 9.605, 9.995], [9.635, 7.366, 16.021], [4.2, 2.127, 13.471], [0.649, 3.451, 6.425], [0.347, 5.81, 5.715], [6.989, 10.227, 10.037], [4.195, 2.248, 6.615], [9.213, 5.822, 6.03], [9.158, 5.789, 7.657], [4.545, 7.463, 16.207], [9.852, 1.128, 6.182], [8.566, 4.652, 14.856], [8.878, 5.071, 13.327], [8.248, 0.815, 6.354], [3.086, 7.684, 8.369], [8.273, 8.459, 6.335], [10.147, 2.132, 8.458], [2.971, 2.944, 14.116], [4.673, 3.192, 9.54], [3.798, 1.894, 9.175], [5.648, 1.307, 13.473], [4.238, 6.075, 15.438], [5.409, 6.324, 11.102], [8.504, 0.685, 22.009], [4.581, 9.522, 22.71], [2.801, 8.781, 19.427], [3.307, 2.379, 23.907], [4.78, 5.843, 22.397], [3.624, 0.945, 16.289], [8.864, 7.339, 21.544], [5.345, 3.399, 19.078], [1.526, 6.647, 17.72], [10.081, 4.104, 12.797], [1.118, 3.995, 17.165], [2.2, 7.405, 23.653], [6.41, 0.265, 16.54], [0.412, 4.055, 22.214], [4.674, 2.309, 22.367], [7.134, 0.643, 23.545], [-0.257, 6.052, 22.197], [8.547, 9.824, 15.314], [6.822, 2.004, 19.654], [3.295, 0.274, 19.83], [1.96, 4.058, 23.516], [2.761, 9.36, 24.102], [8.324, 3.474, 21.751], [6.372, 6.755, 21.218], [9.842, 2.254, 22.474], [-0.191, 0.492, 18.671], [5.379, 7.791, 23.198], [6.229, 5.63, 23.894], [3.166, 3.962, 21.871], [5.694, 4.028, 21.99], [3.161, 3.602, 15.56], [8.094, 9.164, 23.507], [0.506, 8.0, 22.744], [7.839, 6.636, 19.673], [9.295, 5.176, 19.884], [0.485, 2.191, 12.819], [8.436, 3.348, 19.642], [7.355, 7.264, 23.068], [4.24, 6.978, 17.741], [8.503, 2.312, 24.026], [1.958, 1.259, 18.677], [0.829, 2.388, 24.079], [0.93, 5.814, 23.958], [0.484, 0.396, 22.538], [7.92, 9.296, 20.706], [4.535, 7.639, 19.629], [6.257, 1.229, 11.98], [5.972, 8.019, 15.751], [9.591, 9.493, 21.945], [3.234, 7.432, 21.995], [1.384, 0.233, 12.298], [1.85, 2.176, 16.795], [5.518, -0.3, 24.284], [2.783, 5.332, 16.625], [3.291, 8.472, 15.791], [8.709, 3.337, 17.599], [0.257, 9.673, 20.21], [0.826, 7.933, 19.23], [6.737, -0.133, 19.74], [8.4, 0.009, 18.31], [7.266, 3.956, 23.392], [0.067, 1.355, 16.801], [5.797, 0.581, 21.98], [1.136, 6.291, 20.54], [5.426, 2.569, 17.315], [6.028, 2.395, 23.875], [8.659, 5.688, 23.404], [3.184, 0.583, 22.031], [3.385, 5.671, 23.916], [1.016, 8.007, 16.083], [2.059, 0.779, 23.678], [4.141, 2.226, 20.259], [2.209, 4.531, 19.978], [7.59, 5.168, 12.299], [2.957, 10.206, 14.313], [9.495, 1.413, 13.798], [1.487, 6.138, 15.106], [6.785, 4.704, 19.392], [-0.506, 2.035, 20.059], [6.392, 8.29, 18.833], [2.081, 3.692, 13.017], [4.897, 9.415, 20.63], [7.851, 8.538, 16.902], [9.437, 9.071, 13.054], [4.086, 5.732, 20.247], [3.308, 9.041, 12.444], [0.679, 9.276, 17.622], [8.31, 1.418, 15.682], [9.399, 5.218, 16.819], [9.393, 7.683, 18.852], [1.808, 1.795, 14.576], [3.484, 5.951, 12.708], [1.271, 6.03, 12.896], [5.359, 7.897, 13.214]]}, "run_times": ["melt and quench of 2 cells with the learned potential PET-MAD, 64 runs (166 atoms): 2,033 to 5,588 s each on 4 vCPUs (AMD EPYC, Intel Xeon).", "r²SCAN relaxation, 128 runs (166 atoms): 487 to 14,001 s each on 16 vCPUs (AMD EPYC, Intel Xeon).", "HSE06 single point, 4 runs (166 atoms): 531 to 1,068 s each on 16 vCPUs (AMD EPYC, Intel Xeon)."]}